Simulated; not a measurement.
{"formula": "PdPtAgIn", "space_group": "F-43m", "property": "Bader charges", "method": {"name": "r²SCAN, with Bader's analysis of the density", "program": "our DFT code", "known_error": "In our tests on over 100 crystals, our DFT code's and VASP's mean charges of an element differed by 0.01 e in the median, and by about 0.3 e at most, in perchlorates, where our DFT code's match a calculation with all the electrons."}, "notes": ["A Bader charge is not an oxidation state: in a salt it's usually smaller, and in an alloy it also counts how the atoms share the space.", "Our own script averages the atoms' charges, and gives any maximum of the density on a bond between two like atoms of a non-metal or metalloid to those atoms.", "Electrons between the atoms, as in an electride, count as an atom's unless the density has a maximum there.", "The values leave out spin–orbit coupling."], "values": {"mean_charges_e": {"Pd": -0.27, "Pt": -0.71, "Ag": 0.12, "In": 0.86}, "mean_basin_volumes_Å3": {"Pd": 16.8, "Pt": 19.9, "Ag": 15.3, "In": 14.8}}, "structure": {"cell": {"a": 6.441}, "sites": [["Pd", "4a", 0, 0, 0], ["Pt", "4b", 0.5, 0.5, 0.5], ["Ag", "4c", 0.25, 0.25, 0.25], ["In", "4d", 0.75, 0.75, 0.75]], "relaxed_in": "r²SCAN", "starting_structure": "a calculated one from the Alexandria database"}, "ground_state": {"method": "r²SCAN", "program": "our DFT code", "energy_above_hull_meV_per_atom": 28, "magnetic_order": "none"}, "run_times": {"this_property": ["Our DFT code, r²SCAN single point with Bader charges (4 atoms, 15×15×15 k-mesh): 31 s on 4 vCPUs (Intel Xeon)."]}}